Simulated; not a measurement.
{"material": "amorphous SiO₂/largely crystalline HfO₂ with an oxide layer of 50% Mo and 50% Pr", "family": "dipole layers between amorphous silica and largely crystalline hafnia", "design": {"dopant": "Pr", "codopant": "Mo", "share": 50}, "added_cations_1e14_per_cm2": {"Mo": 3.63, "Pr": 3.63}, "method": "Learned potentials made this structure. NEP89 quenched the two films, and PET-MAD relaxed them, and then, with every mass set to 25 u, melted the middle of the stack at 5000 K, held it at 3200 K for 4.5 ps, cooled it to 1400 K in 9 ps and then to 100 K, and relaxed it. r²SCAN in our DFT code at 500 eV (PAW, Γ point, dipole correction) then relaxed it for up to 12 steps, towards 0.12 eV/Å. Atoms tagged 0 stayed where the potentials put them, and those tagged 2 moved as one body. The undoped stacks' and crystalline oxides' values were calculated beforehand in our DFT code, with the same PAW files. A threshold shift is the vacuum step of a blank, which is the same stack with a layer of HfO₂, less this stack's. The learned potential is poor for open 4f shells, so it melted La in place of Pr, and only the DFT relaxation tells the two apart. There Pr is trivalent, with its 4f electrons held in the core, so their levels are left out of the gap.", "check_against_measurements": "This method missed its check: for six elements, differences between mean shifts were 0.32 V off, where 0.25 was allowed and predicting no change gives 0.44. That supports a large change's direction, and not its size. The other quantities are unchecked. No measured shift was compared for Mo. No measured shift was compared for Pr.", "limits": "There is no silicon channel, gate metal or fixed charge, and the layer was put at the interface by hand. The potentials have no explicit long-range electrostatics. PET-MAD's energies favour large dipoles more than r²SCAN's do, so it probably exaggerates differences between layers. The slab's free faces can set its gap. The melt's height is fixed by an assumed volume for each oxide, which the added thickness mostly repeats.", "note": "This is one small glass. Its step scatters from glass to glass by 0.6 to 1.2 V, depending on the layer, so only the mean of many is a prediction. A state's shares are as our DFT code divides it among the atoms, and another division would give other shares.", "caution": "Some of these results are doubtful; see the notes after them.", "zero_of_the_shifts": "The blank only adds HfO₂ to HfO₂, which should shift nothing, yet its vacuum step lies 0.26 ± 0.05 V from that of the stack with no layer, for an unknown cause. So the zero of these shifts is unsure by about that much, and those from the blank were mostly more negative than the measured ones.", "threshold_shift_of_all_cells_V": {"mean": -0.447, "standard_error": 0.077, "cells": 127, "mean_from_the_stack_with_no_layer": -0.185}, "r2SCAN": {"vacuum_step_hafnia_less_silica_eV": -2.363, "slab_gap_eV": 2.595, "highest_filled_state_shares": {"O": 0.94, "Si": 0.04, "Hf": 0.0, "Mo": 0.01, "Pr": 0.01}, "lowest_empty_state_shares": {"O": 0.39, "Si": 0.0, "Hf": 0.02, "Mo": 0.54, "Pr": 0.04}, "threshold_shift_V": 1.567, "largest_force_left_eV_per_angstrom": 0.355, "dopants": {"Mo": {"effective_coordination_number": 3.84, "oxygen_bond_angstrom": 1.765, "share_of_its_oxygens_on_Si": 0.0, "share_of_its_oxygens_on_Hf": 0.31}, "Pr": {"effective_coordination_number": 6.31, "oxygen_bond_angstrom": 2.454, "share_of_its_oxygens_on_Si": 0.24, "share_of_its_oxygens_on_Hf": 0.4}}, "Si_O_Si_bridges": 46, "oxygens_on_one_Si": 4, "O_O_bonds": 0}, "structure_from_the_learned_potentials": {"cell_angstrom": [10.5, 10.5, 30.0], "elements": "O Si O O Si O O O Si O O O Si Si O O Si O O Si Si Si O O O O O O O Si Si O O Si O Si Si O Si O O O O O O O Si O O Si O Si O Si O Si O O O Si O O O Si O O Si Si O O O O O O Hf O O Hf O Hf O Hf O O Hf O O O O O O Hf O O Hf Hf O O Hf O Hf O O O O O O Hf Hf Hf O Hf O Hf Hf O Hf O O O O Hf O O O Hf Hf O O Hf O O O Hf O O Hf O O O Hf O O O O O O Mo O Pr O O O O Pr O O O Mo Pr O Mo O O O O Pr O O Mo", "tags": "11101001111001111000000001101101110011010000100011111010011010010000101122212222121121212211212111112211211111222112112211221221122212111222122111111111111111111111111111", "positions_angstrom": [[0.402, 8.694, 12.326], [9.495, 9.442, 11.976], [5.935, 6.112, 9.115], [5.727, 4.44, 7.274], [4.249, 8.424, 11.556], [9.86, 3.636, 5.874], [4.069, 10.345, 7.612], [7.443, 7.8, 10.248], [2.984, 3.114, 13.535], [6.847, 3.779, 9.609], [4.473, 3.682, 13.916], [3.89, 1.062, 5.27], [5.192, 7.603, 6.058], [7.29, 2.19, 9.525], [1.006, 4.744, 10.093], [3.212, 5.771, 9.092], [1.608, 6.033, 9.244], [2.062, 2.992, 5.622], [9.553, 6.292, 6.032], [6.739, 4.906, 8.431], [4.602, 10.347, 6.067], [10.162, 10.208, 6.5], [0.714, 2.523, 7.81], [4.682, 3.587, 5.186], [3.867, 2.398, 7.528], [8.254, 8.546, 12.547], [3.012, 1.687, 12.709], [0.279, 1.008, 5.702], [8.7, 2.078, 8.683], [8.451, 8.622, 9.325], [3.622, 2.554, 5.909], [1.312, 7.351, 10.157], [5.354, 2.05, 11.648], [7.17, 7.484, 11.832], [6.201, 0.14, 6.235], [4.479, 6.776, 8.902], [1.323, 7.466, 11.796], [0.213, 1.61, 10.361], [4.22, 1.172, 8.554], [3.45, 1.211, 9.96], [7.399, 4.626, 5.298], [4.439, 8.884, 5.36], [8.222, 4.952, 7.745], [5.248, 6.187, 5.263], [5.936, 1.412, 8.962], [1.017, 6.368, 7.739], [5.783, 4.693, 5.681], [9.318, 7.638, 8.367], [0.604, 6.062, 12.279], [0.82, 4.53, 11.73], [2.89, 7.728, 12.19], [4.047, 1.14, 11.548], [9.612, 0.53, 12.455], [8.778, 4.847, 6.198], [4.176, 10.025, 11.743], [7.301, 9.563, 6.737], [8.658, 9.953, 5.959], [2.153, 4.067, 12.503], [0.052, 9.225, 16.342], [10.303, 7.266, 7.123], [8.019, 2.038, 11.065], [10.142, 0.188, 8.054], [4.367, 7.405, 7.428], [9.607, 1.898, 11.549], [7.586, 9.566, 8.34], [0.325, 8.695, 6.469], [10.347, 1.604, 8.821], [0.586, 2.57, 6.194], [10.117, 3.399, 12.056], [6.732, 8.081, 6.335], [9.343, 9.512, 10.35], [4.321, 7.977, 9.983], [8.755, 9.368, 22.8], [5.256, 6.645, 22.999], [1.757, 8.119, 24.385], [6.937, 2.683, 20.841], [3.498, 1.723, 24.809], [0.003, 0.282, 23.279], [5.249, 4.115, 22.802], [0.003, 5.531, 23.286], [7.091, 0.01, 21.071], [5.258, 8.118, 24.389], [3.532, 5.205, 21.009], [3.06, 8.065, 17.748], [7.004, 0.281, 23.286], [5.372, 7.6, 19.087], [7.002, 1.72, 24.814], [5.364, 5.1, 19.157], [0.006, 9.414, 24.752], [1.754, 6.644, 22.997], [6.998, 7.942, 20.973], [8.71, 3.77, 20.732], [1.753, 1.395, 22.993], [9.398, 4.501, 16.197], [8.75, 2.867, 24.39], [1.794, 9.22, 20.754], [3.379, 2.67, 20.699], [2.99, 9.318, 15.225], [7.029, 1.246, 19.348], [10.453, 5.23, 21.163], [1.75, 2.867, 24.386], [7.009, 9.414, 24.762], [1.409, 2.75, 18.808], [7.278, 0.929, 17.219], [3.506, 6.975, 24.809], [8.79, 2.395, 19.162], [5.414, 1.283, 15.1], [5.18, 3.785, 20.648], [10.496, 1.325, 19.543], [3.676, 6.324, 18.972], [0.002, 1.72, 24.81], [3.504, 5.532, 23.284], [8.755, 6.645, 22.998], [3.61, 1.096, 19.37], [1.74, 3.952, 20.624], [8.753, 1.398, 22.997], [10.282, 6.424, 19.484], [10.44, 0.019, 21.164], [3.508, 9.417, 24.76], [0.007, 6.972, 24.813], [5.216, 2.384, 18.961], [8.714, 9.137, 20.674], [5.261, 9.365, 22.804], [5.254, 1.394, 23.0], [8.726, 5.134, 19.235], [8.757, 8.118, 24.387], [7.003, 5.53, 23.287], [3.309, 7.941, 20.494], [2.3, 3.104, 15.057], [3.503, 0.281, 23.283], [6.994, 4.163, 24.763], [1.76, 9.366, 22.799], [0.047, 2.709, 20.997], [5.25, 2.869, 24.388], [7.002, 5.196, 21.171], [0.147, 8.034, 20.62], [5.212, 8.952, 20.665], [8.744, 4.117, 22.805], [7.008, 6.971, 24.814], [1.75, 4.116, 22.803], [6.986, 6.415, 19.513], [10.496, 4.163, 24.759], [3.499, 4.166, 24.76], [7.738, 10.137, 14.922], [5.452, 9.038, 16.47], [7.038, 5.237, 14.651], [8.85, 7.266, 15.459], [7.685, 4.981, 16.213], [3.387, 5.066, 17.34], [4.425, 3.132, 16.364], [7.855, 2.448, 14.364], [7.167, 6.346, 17.324], [6.744, 3.558, 16.734], [8.628, 7.724, 19.087], [1.237, 4.378, 16.809], [3.543, 0.696, 17.315], [0.224, 6.583, 17.499], [7.315, 5.918, 12.069], [3.743, 9.405, 16.719], [6.52, 3.825, 12.56], [1.25, 6.752, 14.974], [7.13, 1.206, 15.382], [5.296, 10.356, 19.235], [8.808, 10.378, 19.086], [5.634, 7.925, 12.239], [1.651, 5.522, 19.265], [7.757, 8.884, 16.985], [1.72, 0.083, 19.276], [3.555, 10.452, 21.141], [0.041, 7.53, 15.933]]}, "structure_after_r2SCAN": {"cell_angstrom": [10.5, 10.5, 30.0], "elements": "O Si O O Si O O O Si O O O Si Si O O Si O O Si Si Si O O O O O O O Si Si O O Si O Si Si O Si O O O O O O O Si O O Si O Si O Si O Si O O O Si O O O Si O O Si Si O O O O O O Hf O O Hf O Hf O Hf O O Hf O O O O O O Hf O O Hf Hf O O Hf O Hf O O O O O O Hf Hf Hf O Hf O Hf Hf O Hf O O O O Hf O O O Hf Hf O O Hf O O O Hf O O Hf O O O Hf O O O O O O Mo O Pr O O O O Pr O O O Mo Pr O Mo O O O O Pr O O Mo", "tags": "11101001111001111000000001101101110011010000100011111010011010010000101122212222121121212211212111112211211111222112112211221221122212111222122111111111111111111111111111", "positions_angstrom": [[0.437, 8.689, 12.283], [9.52, 9.41, 11.941], [5.931, 6.101, 9.121], [5.727, 4.44, 7.274], [4.27, 8.365, 11.559], [9.86, 3.636, 5.874], [4.069, 10.345, 7.612], [7.416, 7.825, 10.218], [2.962, 3.036, 13.39], [6.84, 3.765, 9.611], [4.443, 3.604, 13.797], [3.89, 1.062, 5.27], [5.192, 7.603, 6.058], [7.286, 2.173, 9.502], [0.969, 4.731, 10.038], [3.215, 5.762, 9.097], [1.609, 6.03, 9.23], [2.062, 2.992, 5.622], [9.553, 6.292, 6.032], [6.739, 4.906, 8.431], [4.602, 10.347, 6.067], [10.162, 10.208, 6.5], [0.714, 2.523, 7.81], [4.682, 3.587, 5.186], [3.867, 2.398, 7.528], [8.303, 8.48, 12.505], [2.968, 1.6, 12.621], [0.279, 1.008, 5.702], [8.7, 2.078, 8.678], [8.452, 8.622, 9.312], [3.622, 2.554, 5.909], [1.318, 7.332, 10.158], [5.337, 1.968, 11.596], [7.193, 7.445, 11.787], [6.201, 0.14, 6.235], [4.479, 6.776, 8.902], [1.344, 7.431, 11.795], [0.201, 1.596, 10.362], [4.22, 1.172, 8.554], [3.425, 1.159, 9.94], [7.399, 4.626, 5.298], [4.439, 8.884, 5.36], [8.222, 4.952, 7.745], [5.248, 6.187, 5.263], [5.93, 1.409, 8.945], [1.017, 6.368, 7.739], [5.783, 4.693, 5.681], [9.318, 7.638, 8.367], [0.611, 6.021, 12.259], [0.795, 4.507, 11.663], [2.919, 7.65, 12.183], [4.039, 1.058, 11.499], [9.605, 0.501, 12.442], [8.778, 4.847, 6.198], [4.191, 9.962, 11.738], [7.301, 9.563, 6.737], [8.658, 9.953, 5.959], [2.156, 4.013, 12.376], [-0.181, 9.173, 16.408], [10.303, 7.266, 7.123], [8.008, 2.029, 11.054], [10.142, 0.188, 8.054], [4.367, 7.405, 7.428], [9.594, 1.874, 11.542], [7.586, 9.566, 8.34], [0.325, 8.695, 6.469], [10.347, 1.604, 8.821], [0.586, 2.57, 6.194], [10.101, 3.382, 12.042], [6.732, 8.081, 6.335], [9.357, 9.507, 10.326], [4.334, 7.967, 9.983], [8.623, 9.044, 22.466], [5.123, 6.322, 22.665], [1.624, 7.796, 24.05], [6.804, 2.425, 20.519], [3.365, 1.4, 24.474], [-0.13, -0.041, 22.944], [5.116, 3.792, 22.468], [-0.13, 5.208, 22.951], [6.951, -0.277, 20.757], [5.125, 7.795, 24.055], [3.406, 4.911, 20.738], [3.0, 7.879, 17.326], [6.871, -0.042, 22.952], [5.246, 7.363, 18.77], [6.869, 1.397, 24.48], [5.216, 4.874, 18.822], [-0.127, 9.091, 24.418], [1.621, 6.321, 22.663], [6.878, 7.668, 20.643], [8.583, 3.518, 20.383], [1.62, 1.072, 22.658], [9.327, 4.36, 15.894], [8.617, 2.544, 24.055], [1.66, 8.962, 20.414], [3.232, 2.402, 20.334], [3.065, 9.249, 14.831], [6.894, 1.004, 19.042], [10.304, 4.952, 20.817], [1.618, 2.543, 24.052], [6.876, 9.091, 24.428], [1.207, 2.533, 18.461], [7.179, 0.758, 16.932], [3.373, 6.651, 24.474], [8.66, 2.143, 18.848], [5.323, 1.097, 14.846], [5.044, 3.545, 20.303], [10.356, 1.065, 19.215], [3.54, 6.12, 18.567], [-0.13, 1.396, 24.476], [3.371, 5.208, 22.949], [8.622, 6.322, 22.664], [3.504, 0.825, 19.045], [1.611, 3.686, 20.307], [8.62, 1.074, 22.662], [10.179, 6.162, 19.126], [10.301, -0.269, 20.827], [3.375, 9.094, 24.426], [-0.126, 6.649, 24.479], [5.094, 2.147, 18.64], [8.593, 8.861, 20.341], [5.128, 9.042, 22.469], [5.121, 1.07, 22.666], [8.612, 4.882, 18.871], [8.624, 7.795, 24.052], [6.87, 5.207, 22.953], [3.153, 7.686, 20.115], [2.245, 2.958, 14.89], [3.37, -0.042, 22.948], [6.861, 3.84, 24.429], [1.627, 9.043, 22.465], [-0.079, 2.42, 20.681], [5.117, 2.546, 24.054], [6.878, 4.922, 20.823], [0.043, 7.753, 20.274], [5.084, 8.686, 20.329], [8.612, 3.794, 22.471], [6.875, 6.648, 24.48], [1.618, 3.792, 22.469], [6.859, 6.18, 19.173], [10.363, 3.84, 24.425], [3.366, 3.843, 24.426], [7.694, 10.016, 14.626], [5.446, 8.873, 16.178], [6.932, 5.136, 14.434], [8.898, 7.178, 15.237], [7.616, 4.842, 15.967], [3.24, 4.865, 17.014], [4.377, 2.973, 16.131], [7.744, 2.358, 14.131], [7.079, 6.239, 17.023], [6.68, 3.438, 16.526], [8.536, 7.473, 18.771], [1.08, 4.05, 16.579], [3.457, 0.517, 17.005], [0.288, 6.346, 17.163], [7.362, 5.878, 11.959], [3.744, 9.25, 16.358], [6.518, 3.774, 12.401], [1.253, 7.241, 14.598], [7.042, 1.056, 15.096], [5.181, 10.1, 18.91], [8.642, 10.123, 18.769], [5.662, 7.87, 12.24], [1.555, 5.258, 18.982], [7.747, 8.753, 16.693], [1.605, -0.135, 18.967], [3.436, 10.164, 20.817], [0.048, 7.545, 15.765]]}, "notes_on_the_results": {"known_limit": "Where our DFT code holds a lanthanide's 4f shell in the core, it uses pslibrary's PAW files with an added f projector. That projector was set by agreement with VASP, so a repeat in VASP isn't wholly independent. "}, "run_times": ["melt and quench of 2 cells with the learned potential PET-MAD, 64 runs (170 atoms): 4,188 to 8,327 s each on 4 vCPUs (AMD EPYC).", "r²SCAN relaxation in our DFT code, 128 runs (170 atoms): 178 to 1,289 s each on 16 vCPUs (AMD EPYC, Intel Xeon).", "HSE06 single point in our DFT code, 4 runs (170 atoms): 519 to 1,327 s each on 16 vCPUs (AMD EPYC, Intel Xeon)."]}